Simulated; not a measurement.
{"formula": "Ni2Pd", "space_group": "Fd-3m", "property": "magnetic ground state among collinear orders", "method": {"name": "r²SCAN", "program": "dft", "known_error": "On metals of V to Ni other than oxides and halides in our tests, it told rightly whether a magnet has a net moment or is an antiferromagnet in 82 of 96, made strong magnets' net moments 14% too large on average, and gave moments to 13 of 22 that have no magnetic order. Its competing phases and elements may have used any of our builds. Put on one zero, their energies agreed within 0.13 meV per atom in nine of ten, but about one magnetic run in fifty ended in another state."}, "notes": ["The moments are spins alone, and a site's is that within a sphere whose radius is about 0.4 of its atom's shortest bond.", "Moments that are too large can reverse the polarisation's sign, as they do in iron.", "In our tests r²SCAN made most magnetic metals' net moments too large, a few by over half. A weak moment can be several times too large, and even a large one may not be real."], "caution": "Some of these results are doubtful; see the notes after them.", "structure": {"origin_choice": 2, "cell": {"a": 6.624}, "sites": [["Ni", "16c", 0, 0, 0], ["Pd", "8b", 0.375, 0.375, 0.375]], "relaxed_in": "r²SCAN", "starting_structure": "a calculated one from the Alexandria database"}, "values": {"magnetic_order": "ferromagnetic", "kind_of_order_is_decided_in_this_method": true, "net_moment_μB_per_formula_unit": 1.59, "magnetisation_T": 0.51, "site_moments_μB": {"Ni": 0.77, "Pd": 0.16}, "spin_polarisation_at_fermi_level_percent": -82, "list_of_orders": [{"order": "parallel spins", "energy_meV_per_magnetic_atom": 0}, {"order": "spins opposed in none of the Ni–Ni pairs at 2.34 Å and half at 4.06 Å (0.9 μB on only 3/4 of the Ni)", "energy_meV_per_magnetic_atom": 29}, {"order": "spins opposed in 1/3 of the Ni–Ni pairs at 2.34 Å and 2/3 at 4.06 Å", "energy_meV_per_magnetic_atom": 39}, {"order": "no moments", "energy_meV_per_magnetic_atom": 72}]}, "ground_state": {"method": "r²SCAN", "program": "dft", "energy_above_hull_meV_per_atom": 81}, "notes_on_the_results": {"notes": ["By their coarse meshes of k-points, the list's energies can be several meV off.", "The polarisation is averaged over about 0.1 eV, and is negative since it favours the minority spin.", "Another structure of this formula, one from Alexandria in space group I4/mmm, lies 34 meV per atom below the crystal.", "This is the lowest state found from six collinear starts. The list's distances and energies, per Ni, are from rougher runs with fewer k-points, on the structure relaxed from parallel spins. With the two compared states relaxed and with the full k-points, the best other state (spins opposed in 1/3 of the pairs at 2.34 Å and 2/3 at 4.06 Å) lies 34 meV per Ni higher. The list leaves out further states, from +73 up."]}}